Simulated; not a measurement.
{"material": "amorphous Zr₅₅Cu₃₀Al₁₀Ni₅", "nominal_atomic_percent": {"Al": 10.0, "Cu": 30.0, "Ni": 5.0, "Zr": 55.0}, "how_its_cells_were_made": "The learned potential PET-MAD-S 1.6 cooled 6 melts of about 100 atoms (starting temperature 2100 to 2300 K) at 23 to 26 K/ps, with its pressure corrected to DFT's, to 45% of their starting temperature, and then to 300 K in a few ps. VASP, in r²SCAN at one k-point, without spin, then relaxed each glass's atoms and volume at 0 K. So fast a quench leaves more disorder than a real glass has, and the composition may really crystallise or unmix.", "cells": 6, "density": {"method": "The volume that VASP's r²SCAN gave after the learned potential's quench.", "known_error": "Against 31 measured amorphous metals it was 3% high on average, and its root-mean-square error in a change was 9%.", "g_per_cm3": 6.78}, "resistivity": {"method": "Calculated by the Kubo–Greenwood formula, in r²SCAN without spin, by our plane-wave PAW DFT code, at 500 eV on a shifted 3×3×3 mesh. The formula's delta function is broadened to a half-width of 0.1 eV at 1/e of its height. The cells' conductivities are averaged over the axes and then over the cells. The structure is VASP's relaxed one, with no thermal motion, so the temperature enters only by the Fermi function. Spin–orbit coupling, localisation beyond the cell, and a real sample's impurities, voids and surfaces are left out.", "known_error": "It narrowly missed our bar on 93 measured amorphous metals with under 40% of Mn, Fe and Co. It was about 10% low on average, and the root-mean-square error of the logarithm was 26% (32% among films), against 53% for one constant. By a split made afterwards, the 71 that are based on transition metals give 21% against 28%, with 83% of clearly different pairs in the right order, where our bar is 85%. All ten that measure over 300 µΩ cm came out at 0.4 to 0.7 of that. Only one of the 93 held nitrogen, and none was a boride or phosphide of an early transition metal.", "numerical_tests": "In tests on other cells, a 4×4×4 mesh moved seven resistivities by −2 to +7%. In PBEsol, 200 atoms moved three glasses' by about 1%, and raised a better conductor's by 19%. Our own sum on VASP's matrix elements agreed within 3% in three cells, in r²SCAN and PBEsol.", "cautions": ["Some of these results are doubtful; see the notes after them."], "at_300_k_microohm_cm": 175.0, "its_standard_error_over_the_cells": 5.0, "by_cell_microohm_cm": {"1": 187.0, "2": 160.0, "3": 174.0, "4": 185.0, "5": 184.0, "6": 164.0}, "at_other_broadenings_microohm_cm": {"0.05 eV": 183.0, "0.2 eV": 168.0, "0.4 eV": 162.0}, "notes_on_the_results": {"cautions": ["In cells 1 and 5, the program found no broadening at which the conductivity is level at 300 K.", "Among the checked alloys that were calculated at 100 to 200 µΩ cm, one constant did as well as this method (22%), so a small difference from another such alloy may not be real."]}}, "thermal_conductivity": {"method": "The electrons' part is from the same Kubo–Greenwood sums, in r²SCAN without spin, by our plane-wave PAW DFT code. The vibrations' part is by the harmonic theory of Allen and Feldman, in r²SCAN without spin, by our plane-wave PAW DFT code. That relaxed the atoms of cells 1 and 2 again, and found the force constants by perturbation theory, at 500 eV and Γ with the levels smeared by 0.2 eV. They were interpolated to 4×4×4 wavevectors, and the theory's delta function was given a standard deviation of 0.49 meV. The structure is frozen at every temperature. Anharmonicity and the long free paths of sound waves are left out.", "known_error": "It failed our check on 17 totals from laboratories, with a root-mean-square error of the logarithm of 44%, against 42% for a guess from one resistivity for all. Without one paper's three Fe–Sn films, whose values are indirect, those are 27 and 39%. By a split made afterwards, the seven non-magnetic ones, all bulk glasses of Zr or Pd, give 9 and 15%, but are too few to judge by. The electrons' part has the resistivity's error. In five non-magnetic glasses the vibrations' part was 0.4 to 0.8 of what the measured total leaves after the Wiedemann–Franz law. Only room temperature was compared.", "cautions": ["Some of these results are doubtful; see the notes after them."], "total_at_300_k_w_per_m_k": 4.8, "electrons_part_at_300_k_w_per_m_k": 4.21, "their_lorenz_number_v2_per_k2": 2.46e-08, "vibrations_part_at_300_k_w_per_m_k": 0.58, "total_by_temperature_w_per_m_k": {"100 K": 1.87, "150 K": 2.63, "200 K": 3.36, "250 K": 4.08, "300 K": 4.8, "400 K": 6.26, "500 K": 7.75, "600 K": 9.27}, "notes_on_the_results": {"cautions": ["In cell 2, some interpolated modes away from Γ are imaginary, and are left out."]}}, "thermopower": {"method": "The same Kubo–Greenwood sums, in r²SCAN without spin, by our plane-wave PAW DFT code.", "known_error": "It isn't converged in the mesh or the broadening, and halving or doubling that flipped its sign in about a third of 270 alloys. In three papers' nine glasses, eight of them based on Ca or Ga, its sign was right, and its root-mean-square error was 4 µV/K, against 6 for guessing zero. It didn't follow their changes with composition.", "at_300_k_microvolt_per_k": 2.3, "its_standard_error_over_the_cells": 1.0, "at_other_broadenings_microvolt_per_k": {"0.05 eV": 3.9, "0.2 eV": 1.6}}, "density_of_states": {"method": "Our sums over the same levels, in r²SCAN without spin, by our plane-wave PAW DFT code, each broadened by exp(−x²/s²) with s = 0.15 eV, and counting both spins.", "known_error": "It wasn't checked against measurements. A measured Sommerfeld coefficient is larger than the bare one, by the electrons' coupling to vibrations and spins.", "at_the_fermi_level_per_ev_and_atom": 0.85, "bare_sommerfeld_coefficient_mj_per_k2_and_mole_of_atoms": 2.0, "by_depth_below_the_fermi_level_per_ev_and_atom": {"0.5 eV": 0.98, "1 eV": 0.93, "1.5 eV": 0.8, "2 eV": 0.81, "2.5 eV": 1.03, "3 eV": 1.46, "3.5 eV": 2.29, "4 eV": 2.15, "4.5 eV": 0.68, "5 eV": 0.27, "5.5 eV": 0.19, "6 eV": 0.16, "6.5 eV": 0.12, "7 eV": 0.11, "7.5 eV": 0.08, "8 eV": 0.05}}, "thermodynamics": {"method": "Our harmonic sums over the modes of cells 1 and 2, in r²SCAN without spin, by our plane-wave PAW DFT code, at constant volume and with no part for electrons or spins.", "known_error": "They weren't checked against measurements. They leave out anharmonicity, expansion, the glass transition and the configurational entropy.", "heat_capacity_j_per_g_k": {"100 K": 0.224, "150 K": 0.274, "200 K": 0.297, "250 K": 0.309, "300 K": 0.316, "400 K": 0.323, "500 K": 0.327, "600 K": 0.329}, "vibrational_entropy_at_300_k_j_per_k_and_mole_of_atoms": 36.1, "zero_point_energy_mev_per_atom": 28.6}, "run_times": ["r²SCAN ground state and Kubo–Greenwood sums in our DFT code, 6 runs (100 atoms): 242 to 330 s each on 16 vCPUs (AMD EPYC).", "r²SCAN relaxation, perturbation theory and Allen–Feldman sums in our DFT code, 2 runs (100 atoms): 955 to 1,002 s each on 16 vCPUs (AMD EPYC)."]}